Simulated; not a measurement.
{"formula": "TlAlCl4", "space_group": "Pnma", "property": "Seebeck coefficient against doping and temperature", "of": {"carriers": "electrons"}, "method": {"name": "Boltzmann equation at a constant relaxation time, on r²SCAN's bands with spin–orbit coupling and without rVV10", "program": "The DFT code and BoltzTraP2 26.3.1", "known_error": "In our only tests with gaps over 1 eV in r²SCAN, on three oxides and TiCoSb, whose gaps reach 2.2 eV, it fell short of all 14 measured coefficients, typically by a third. Our checks add no k-points between the lines that a note describes, so a value can occasionally be off by several times what they show, above all where many bands cross near an edge, as in a supercell."}, "notes": ["Each mass is that of one parabolic band with as many electrons and the same conductivity or Seebeck coefficient.", "The values without an axis are for grains of all orientations side by side.", "While one sign of carrier conducts, the coefficient depends on how the relaxation time changes with energy, and not on its length. The second set of values has scattering in proportion to the density of states, which in doped crystals missed measurements by more, nearly always falling short, and sometimes had the wrong sign.", "The highest power factor is sought among the dopings of 10¹⁷ to 10²¹ per cm³ that give the coefficient the carriers' own sign, and leave the Fermi level within 0.5 eV of the gap.", "Doping only moves the Fermi level in the static crystal's bands, which is crude at 10²¹ per cm³. Phonon drag and polarons are left out, and whether the crystal can be so doped or so heated isn't calculated.", "The remaining notes are on the crystal's structure and ground state.", "Without spin–orbit coupling, the gap in r²SCAN+rVV10 of a halide of Tl or Pb is typically about 10% too narrow.", "With spin–orbit coupling a gap in r²SCAN+rVV10 is usually too narrow, so it needn't be nearer the real one than the gap without."], "values": {"net_doping_per_cm3": [1e+18, 1e+19, 1e+20, 1e+21], "seebeck_coefficient_microvolt_per_K": {"300 K": [-702, -503, -305, -109], "600 K": [-741, -542, -343, -138], "900 K": [-758, -559, -360, -155]}, "seebeck_coefficient_with_scattering_by_density_of_states_microvolt_per_K": {"300 K": [-685, -487, -291, -104], "600 K": [-733, -534, -335, -131], "900 K": [-752, -553, -354, -149]}, "seebeck_coefficient_by_axis_microvolt_per_K": {"a": {"300 K": [-709, -511, -312, -113], "600 K": [-744, -545, -346, -140], "900 K": [-757, -558, -359, -152]}, "b": {"300 K": [-682, -484, -286, -98], "600 K": [-741, -543, -345, -148], "900 K": [-777, -578, -380, -184]}, "c": {"300 K": [-688, -490, -292, -98], "600 K": [-730, -531, -332, -127], "900 K": [-750, -552, -353, -149]}}, "conductivity_over_relaxation_time_1e18_per_ohm_m_s": {"300 K": [0.0089, 0.089, 0.87, 7.7], "600 K": [0.0066, 0.066, 0.66, 5.8], "900 K": [0.005, 0.05, 0.49, 4.3]}, "conductivity_over_relaxation_time_by_axis_1e18_per_ohm_m_s": {"a": {"300 K": [0.018, 0.18, 1.8, 16], "600 K": [0.014, 0.14, 1.4, 12], "900 K": [0.011, 0.11, 1.0, 9.2]}, "b": {"300 K": [0.0031, 0.031, 0.3, 2.3], "600 K": [0.0021, 0.021, 0.21, 1.8], "900 K": [0.0017, 0.017, 0.17, 1.5]}, "c": {"300 K": [0.0056, 0.056, 0.55, 4.4], "600 K": [0.0038, 0.038, 0.37, 3.1], "900 K": [0.0028, 0.027, 0.27, 2.3]}}, "fermi_level_above_the_conduction_band_bottom_eV": {"300 K": [-0.16, -0.1, -0.03, 0.05], "600 K": [-0.36, -0.24, -0.12, 0.02], "900 K": [-0.58, -0.4, -0.22, -0.02]}, "conductivity_mass_in_electron_masses": {"300 K": [3.2, 3.2, 3.2, 3.7], "600 K": [4.2, 4.3, 4.3, 4.9], "900 K": [5.6, 5.6, 5.7, 6.5]}, "seebeck_mass_in_electron_masses": {"300 K": [5.0, 5.0, 4.9, 4.0], "600 K": [3.4, 3.4, 3.3, 2.7], "900 K": [2.6, 2.6, 2.5, 2.1]}, "highest_power_factor_over_relaxation_time_1e10_W_per_m_K2_s": {"300 K": 12, "600 K": 13, "900 K": 11}, "doping_at_that_power_factor_per_cm3": {"300 K": 4e+20, "600 K": 5e+20, "900 K": 6e+20}, "seebeck_coefficient_at_that_power_factor_microvolt_per_K": {"300 K": -181, "600 K": -195, "900 K": -201}, "gap_of_these_bands_eV": 4.76}, "structure": {"cell": {"a": 10.573, "b": 6.932, "c": 9.211}, "sites": [["Tl", "4c", 0.1912, 0.25, 0.2069], ["Al", "4c", 0.0665, 0.25, 0.6878], ["Cl", "4c", 0.2368, 0.25, 0.5617], ["Cl", "4c", 0.3998, 0.25, 0.9435], ["Cl", "8d", 0.0689, 0.0009, 0.826]], "relaxed_in": "r²SCAN+rVV10", "starting_structure": "a calculated one from the Materials Project"}, "ground_state": {"method": "r²SCAN+rVV10", "program": "dft", "energy_above_hull_meV_per_atom": 0, "magnetic_order": "none"}, "notes_on_the_results": {"notes": ["The bands have a gap of 4.76 eV, against a gap of 5.24 eV without spin–orbit coupling.", "Within 0.3 eV of their bottom, the conduction bands have minima at a point near k = (0, 0.32, 0.31) (4 valleys), at the zone-boundary point k = (0, 0.5, 0.5) (one valley, 0.02 eV higher) and at the zone-boundary point k = (0.5, 0, 0.5) (one valley, shared by 2 bands, 0.24 eV higher). Here k is in the reciprocal axes of the conventional cell. Valleys with a barrier of under 15 meV between them count as one. Where two bands cross, the interpolation can make the crossing look like a valley.", "The sums count the calculated bands' states within 1.2 eV of the band edges, with BoltzTraP2's limit on the Fermi function's argument (fd._FD_XMAX) set to 60. For the second set, our script finds the mean squared velocity at each energy in bins of 0.005 meV, on up to eight randomly shifted k-meshes.", "BoltzTraP2 interpolated the bands from 209 k-points that symmetry leaves distinct, and misses further points near the edges by about 1 meV. The crystal's lattice planes lie up to 10.6 Å apart, so each k-point near a band edge was put on a line of 12 across the zone, at right angles to those planes. As a check, the sums were repeated with lines of half as many, and with a Fourier series that is smoother from one line to the next, each time with other random shifts. That changes the given tables of Seebeck coefficients and conductivities by 3% or less, with a coefficient's size taken as at least 86 μV/K and at most 500."]}, "run_times": {"this_property": ["r²SCAN single point (24 atoms, 16 k-points): 18 s on 4 vCPUs (AMD EPYC).", "r²SCAN single point (24 atoms, 60 k-points): 9 s on 16 vCPUs (AMD EPYC).", "r²SCAN single point with band energies, 5 runs (24 atoms, 16 k-points): from 8 s (bands at 14 k-points) to 15 s (bands at 27 k-points) on 16 vCPUs (AMD EPYC), summing to 55 s.", "r²SCAN single point with band energies (24 atoms, 16 k-points, bands at 5 k-points): 20 s on 4 vCPUs (AMD EPYC).", "r²SCAN+SOC single point with band energies, 3 runs (24 atoms, 16 k-points): from 17 s (bands at 4 k-points) to 41 s (bands at 90 k-points) on 16 vCPUs, summing to 77 s.", "r²SCAN+SOC single point with band energies (24 atoms, 16 k-points, bands at 127 k-points): 4.3 min on 16 vCPUs (Intel Xeon).", "BoltzTraP2, band interpolation and Boltzmann transport, 3 runs (24 atoms, 28 bands): from 24 s (209 irreducible k-points) to 28 s (118 irreducible k-points) on 4 vCPUs (Intel Xeon), summing to 78 s.", "BoltzTraP2, band interpolation and search for valleys (24 atoms, 28 bands, 88 irreducible k-points): 2 s on 4 vCPUs (AMD EPYC).", "Together these used 1.9 vCPU-hours."]}}